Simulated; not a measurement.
{"formula": "GdAuSe2", "space_group": "P-42_1m", "property": "Mössbauer parameters", "of": {"nucleus": "155Gd"}, "method": {"name": "r²SCAN", "program": "dft", "known_error": "In our tests its isomer shifts missed 17 measured ones by 0.02 mm/s on average, of a range of 0.7."}, "notes": ["The parameters are for atoms at rest. Velocities are for the γ ray of 86.5 keV. The coupling is eQVzz, for the ground level's tabulated quadrupole moment Q of +1270 mb (Stone, IAEA, INDC(NDS)-0833, 2021).", "The isomer shift is against a source in SmPd₃, from the density at the nucleus by a straight line that is fitted to the measured shifts of 17 sites. Thirteen of those sites are in closely related silicides, and none is in an oxide. In our tests on three metals, Vzz was 0.4 to 1.6 times the measured one.", "Spin–orbit coupling is left out, which can move the gradients at and beside Gd and Au. In our tests it moved some heavy elements' by next to nothing, and Bi's in Bi₂Se₃ by over half.", "The gradients are those of the magnetic state, whose order, uneven filling of the orbitals or slight distortion can give a site a gradient or an asymmetry that the structure's symmetry forbids.", "The remaining notes are on the crystal's structure and ground state.", "r²SCAN can choose the wrong magnetic order, or give one to a crystal that really has none."], "caution": "The crystal's structure or ground state is in some doubt; see the notes after the results.", "structure": {"cell": {"a": 6.609, "c": 4.517}, "sites": [["Gd", "2c", 0, 0.5, 0.1935], ["Au", "2a", 0, 0, 0], ["Se", "4e", 0.2001, 0.7001, 0.7149]], "relaxed_in": "r²SCAN", "starting_structure": "a calculated one from the Alexandria database"}, "values": {"sites": {"Gd": {"isomer_shift_mm_per_s": 0.56, "quadrupole_coupling_mm_per_s": -2.89, "Vzz_1e21_V_per_m2": -6.56, "asymmetry": 0.66, "Vzz_axis": "at right angles to c (towards a neighbouring Se)"}}}, "ground_state": {"method": "r²SCAN", "program": "dft", "energy_above_hull_meV_per_atom": 83, "magnetic_order": "antiferromagnetic"}, "notes_on_the_results": {"notes": ["No hyperfine field is given, since in our tests at Eu and Gd its contact part was 3 to 8 times the whole measured field.", "The remaining notes are on the crystal's structure and ground state.", "Another structure of this formula, one built by analogy with a form of GdCuSe₂, in space group Pbcm, lies 18 meV per atom below the crystal.", "At its size, the gap in r²SCAN is typically 20 to 40% too narrow, by our tests, and can be under half the real one."]}, "run_times": {"this_property": ["r²SCAN single point with electric field gradients (16 atoms, 96 k-points, spin-polarised): 65 s on 16 vCPUs (Intel Xeon)."]}}